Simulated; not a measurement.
{"formula": "La2AuGa3Al4", "space_group": "P-4m2", "property": "orbital make-up of the electronic states", "method": {"name": "r²SCAN, with Löwdin's projections of the states", "program": "our DFT code", "known_error": "In our tests on 61 crystals, our DFT code and VASP agreed within 0.05 eV on a centre and 1 point on a share nine times in ten, but another choice of orbitals often changes a share by 10 to 60% of itself, and typically moves a centre by 0.1 eV, or by 0.3 for an early metal's d and 0.7 for a metal's p."}, "notes": ["Our DFT code projects the states on free atoms' orbitals, made orthogonal by Löwdin's method, and our own script averages over energy, so counts and shares are approximate.", "A shell's centre is the mean energy of the middle 80% of its filled states, over all its element's atoms, and its marks are the means around their 10% and 90% points. Its count includes its share of the bonds, so a formally empty shell has one too.", "Energies are from the Fermi level, and states are counted down to −12 eV, or −17 for La 5d, Ga 4s, Ga 4p and Al 3p. A shell may have gaps between its marks, so its centre is a mean and needn't be a level. Weight in a distant band can pull a mark far out, and the centre too.", "Densities of states are of both spins, and are converged to about 5%, except beside narrow peaks and in dips. Those at the Fermi level are averaged over about 0.1 eV, so beside a steep edge they take in its tail.", "The rest of the states lies in shells that aren't named, such as most elements' outer s, or in no orbital, as between the atoms. Most metals' empty p shells aren't projected on, so their neighbours' counts and shares take in part of that weight.", "The d shell of La is wide enough to take in part of the neighbours' states, so its weight in the filled states and at the Fermi level can be too high.", "The f shell of La is empty in the free atom, so its count is mixed in from other states, and its weight in the filled states and at the Fermi level depends much on the projection.", "These states are calculated without spin–orbit coupling, which would split Au 5d."], "values": {"filled_shells": {"La 5d": {"electrons_per_atom": 2.2, "centre_eV": -2.52, "lower_mark_eV": -7.0, "upper_mark_eV": -0.5}, "La 4f": {"electrons_per_atom": 0.2, "centre_eV": -1.67, "lower_mark_eV": -5.1, "upper_mark_eV": -0.2}, "Au 5d": {"electrons_per_atom": 9.5, "centre_eV": -5.6, "lower_mark_eV": -6.6, "upper_mark_eV": -4.0}, "Ga 4s": {"electrons_per_atom": 1.0, "centre_eV": -7.24, "lower_mark_eV": -9.6, "upper_mark_eV": -3.1}, "Ga 4p": {"electrons_per_atom": 2.3, "centre_eV": -3.34, "lower_mark_eV": -7.0, "upper_mark_eV": -1.0}, "Al 3p": {"electrons_per_atom": 2.0, "centre_eV": -3.72, "lower_mark_eV": -8.3, "upper_mark_eV": -1.0}}, "states_at_the_fermi_level_per_eV_per_atom": 0.23, "mean_states_per_eV_per_atom_in_ranges_from_the_fermi_level": {"−1.5 to 0 eV": 0.36, "−0.3 to 0 eV": 0.29, "0 to 0.3 eV": 0.16, "0 to 1.5 eV": 0.54}, "shares_at_the_fermi_level_percent": {"La 5d": 31, "Ga 4p": 22, "Al 3p": 21, "La 4f": 7, "Ga 4s": 4, "Au 5d": 2, "the rest": 14}, "states_at_the_fermi_level_per_eV_per_atom_of_its_element": {"La 5d": 0.36, "La 4f": 0.082, "Au 5d": 0.04, "Ga 4s": 0.03, "Ga 4p": 0.17, "Al 3p": 0.12}}, "structure": {"cell": {"a": 4.372, "c": 10.693}, "sites": [["La", "2g", 0, 0.5, 0.2479], ["Au", "1a", 0, 0, 0], ["Ga", "1b", 0.5, 0.5, 0], ["Ga", "2g", 0, 0.5, 0.6363], ["Al", "1c", 0.5, 0.5, 0.5], ["Al", "1d", 0, 0, 0.5], ["Al", "2g", 0, 0.5, 0.8725]], "relaxed_in": "r²SCAN", "starting_structure": "a calculated one from the Alexandria database"}, "ground_state": {"method": "r²SCAN", "program": "our DFT code", "energy_above_hull_meV_per_atom": 41, "magnetic_order": "none"}, "notes_on_the_results": {"notes": ["Within 1.5 eV of the Fermi level the density of states, per eV and atom and averaged over about 0.1 eV, is highest (1.03) at the upper end of that range. Within 1.5 eV of the Fermi level it is lowest (0.14) at +0.15 eV."]}, "run_times": {"this_property": ["Our DFT code, r²SCAN single point with density of states (10 atoms, 256 k-points, 1,350-point k-mesh for the density of states): 24 s on 16 vCPUs (AMD EPYC)."]}}